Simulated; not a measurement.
{"formula": "CaIn3Ga", "space_group": "C2/m", "property": "orbital make-up of the electronic states", "method": {"name": "r²SCAN, with Löwdin's projections of the states", "program": "our DFT code", "known_error": "In our tests on 61 crystals, our DFT code and VASP agreed within 0.05 eV on a centre and 1 point on a share nine times in ten, but another choice of orbitals often changes a share by 10 to 60% of itself, and typically moves a centre by 0.1 eV, or by 0.3 for an early metal's d and 0.7 for a metal's p."}, "notes": ["Our DFT code projects the states on free atoms' orbitals, made orthogonal by Löwdin's method, and our own script averages over energy, so counts and shares are approximate.", "A shell's centre is the mean energy of the middle 80% of its filled states, over all its element's atoms, and its marks are the means around their 10% and 90% points. Its count includes its share of the bonds, so a formally empty shell has one too.", "Energies are from the Fermi level, and states are counted down to −17 eV. A shell may have gaps between its marks, so its centre is a mean and needn't be a level. Weight in a distant band can pull a mark far out, and the centre too.", "Densities of states are of both spins, and are converged to about 5%, except beside narrow peaks and in dips. Those at the Fermi level are averaged over about 0.1 eV, so beside a steep edge they take in its tail.", "The rest of the states lies in shells that aren't named, such as most elements' outer s, or in no orbital, as between the atoms. Most metals' empty p shells aren't projected on, so their neighbours' counts and shares take in part of that weight.", "The empty d shell of Ca is projected on for the shares, and not for the counts.", "The d shell of Ca is wide enough to take in part of the neighbours' states, so its weight at the Fermi level can be too high.", "These states are calculated without spin–orbit coupling, which would split In 5p."], "caution": "The crystal's structure or ground state is in some doubt; see the notes after the results.", "values": {"filled_shells": {"In 5s": {"electrons_per_atom": 1.2, "centre_eV": -5.23, "lower_mark_eV": -8.8, "upper_mark_eV": -1.4}, "In 5p": {"electrons_per_atom": 2.0, "centre_eV": -3.21, "lower_mark_eV": -7.7, "upper_mark_eV": -0.6}, "Ga 4s": {"electrons_per_atom": 1.2, "centre_eV": -6.21, "lower_mark_eV": -9.1, "upper_mark_eV": -1.7}, "Ga 4p": {"electrons_per_atom": 2.3, "centre_eV": -3.18, "lower_mark_eV": -7.1, "upper_mark_eV": -0.7}}, "states_at_the_fermi_level_per_eV_per_atom": 0.38, "mean_states_per_eV_per_atom_in_ranges_from_the_fermi_level": {"−1.5 to 0 eV": 0.41, "−0.3 to 0 eV": 0.38, "0 to 0.3 eV": 0.39, "0 to 1.5 eV": 0.47}, "shares_at_the_fermi_level_percent": {"In 5p": 47, "Ca 3d": 16, "Ga 4p": 15, "In 5s": 14, "Ga 4s": 4, "the rest": 5}, "states_at_the_fermi_level_per_eV_per_atom_of_its_element": {"Ca 3d": 0.3, "In 5s": 0.085, "In 5p": 0.29, "Ga 4s": 0.08, "Ga 4p": 0.28}}, "structure": {"cell": {"a": 14.741, "b": 4.898, "c": 7.27, "beta": 107.33}, "sites": [["Ca", "4i", 0.1263, 0, 0.4705], ["In", "4i", 0.074, 0, 0.9009], ["In", "4i", 0.2767, 0, 0.1956], ["In", "4i", 0.3467, 0, 0.8146], ["Ga", "4i", 0.4791, 0, 0.3122]], "relaxed_in": "r²SCAN", "starting_structure": "a calculated one from the Alexandria database"}, "ground_state": {"method": "r²SCAN", "program": "our DFT code", "energy_above_hull_meV_per_atom": 85, "magnetic_order": "none"}, "repeats": [{"of": "the analysis of the shells", "report": ["Our own script projected VASP's r²SCAN states of our DFT code's structure on free atoms' orbitals, made orthogonal by Löwdin's method, so counts and shares are approximate.", "Filled states per atom, of the shells that this analysis covers, with their centre, and in brackets their mean energies around the 10% and the 90% mark: In 5s, 1.2 electrons at −5.22 eV (−8.79 to −1.37); In 5p, 2.1 electrons at −3.27 eV (−7.86 to −0.56); Ga 4s, 1.2 electrons at −6.23 eV (−9.11 to −1.68); Ga 4p, 2.4 electrons at −3.23 eV (−7.28 to −0.72).", "Energies are from the Fermi level, and states are counted down to −17 eV. A shell may have gaps between its marks, and a little weight in a distant band can pull either one far out."]}, {"of": "the analysis of the Fermi level", "report": ["Our own script projected VASP's r²SCAN states of our DFT code's structure on free atoms' orbitals, made orthogonal by Löwdin's method, so counts and shares are approximate.", "States at the Fermi level, per eV and per atom of each element: Ca 3d 0.303, In 5s 0.086, In 5p 0.293, Ga 4s 0.081 and Ga 4p 0.280. So the states there are 16% Ca 3d, 14% In 5s, 46% In 5p, 4% Ga 4s, 15% Ga 4p and 5% in other orbitals. The d shell of Ca is wide enough to take in part of its neighbours' states, so its share can be too high.", "All the states, of both spins, per eV and atom: 0.380 at the Fermi level. Below it they average 0.375 over 0.3 eV and 0.407 over 1.5 eV, and above it 0.390 and 0.473.", "Within 1.5 eV of the Fermi level, and averaged over about 0.1 eV, that density is highest (0.53) at +0.50 eV. It is lowest (0.35) at −0.85 eV."]}], "notes_on_the_results": {"notes": ["Within 1.5 eV of the Fermi level the density of states, per eV and atom and averaged over about 0.1 eV, is highest (0.53) at +0.50 eV. Within 1.5 eV of the Fermi level it is lowest (0.35) at −0.85 eV.", "The remaining notes are on the crystal's structure and ground state.", "Started from a learned potential's guess instead, DFT relaxes the crystal into another form, with space group C2/m and 25.87 Å³ per atom, which is 35 meV per atom lower, and which the energy above the hull doesn't count."]}, "run_times": {"this_property": ["Our DFT code, r²SCAN single point with density of states, 2 runs (10 atoms, 320 k-points, 1,960-point k-mesh for the density of states): 58 to 76 s each on 16 vCPUs (AMD EPYC).", "Of these, the runs added for the analysis of the shells (methods run: r²SCAN) used 15 vCPU-minutes.", "Of these, the runs added for the analysis of the Fermi level (methods run: r²SCAN) used 20 vCPU-minutes.", "A calculation may also rest on runs that weren't added for it."]}}